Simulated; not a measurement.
{"material": "amorphous Hf₄₂Si₃₁Zr₂₇ oxide", "family": "amorphous high-κ oxides", "design": {"base": "Hf", "second": "Zr", "second_percent": 27, "third": "Si", "third_percent": 31, "fourth": null, "fourth_percent": 0, "nitrogen": 0}, "nominal_atomic_percent": {"Hf": 14.0, "O": 66.67, "Si": 10.33, "Zr": 9.0}, "method": "The learned potential PET-MAD-S 1.6 cooled 6 melts of about 100 atoms (starting temperature 4100 to 4500 K) at 91 to 98 K/ps, with its pressure corrected to DFT's, to 45% of their starting temperature, and then to 300 K in a few ps. r²SCAN+rVV10 then relaxed each glass's atoms and volume at 0 K. Springs kept the hot anions from pairing. So fast a quench leaves more disorder than a real glass has, and the composition may really crystallise or unmix. VASP then calculated the cells in r²SCAN+rVV10 at one k-point, without spin. A cell counts as relaxed if no force is over 0.15 eV/Å. A learned potential proposes how the ions follow a strain or a field, and directions in which it slides are pinned. That can leave one cell's modulus a fifth too high. The moduli are Voigt's averages, an upper bound. Neighbours are counted within 1.32 times the cation's usual distance to its three nearest anions, and their means are over the cations. The mean bond length averages each kind of bond's median. The formation energy is from the elements' crystals and molecules, whose runs had their own cutoff and k-meshes, with no correction. The electrons' responses are plain r²SCAN's. The spectrum is of independent electrons on a finer mesh, with the empty bands raised by HSE06's shift. Tauc's line is fitted where α is 30,000 to 200,000 per cm, and no gap is given where it ends well below the cells' lowest transitions. The index is at 633 nm, from ε∞ in a finite field, with that spectrum's dispersion.", "check_against_measurements": {"summary": "Against measurements on dense films and bulk glasses of oxides and oxynitrides, this method's mean error, and its root-mean-square error in a change, were: density 1% low and 5% (45 cases); Young's modulus 18% low and 21% (29 cases); index 1% high and 3% (34 cases); dielectric constant κ 3% low and 37% (76 cases); Tauc gap 13% low and 23% (31 cases, and 1 with no value). Over amorphous materials of all sorts, they were 1% high and 2% for 50 bond lengths, and 1% high and 13% for 53 coordination numbers. No formation energy or thermal conductivity was compared.", "properties": {"density": {"bar": "met", "least_change_taken_as_resolved": "12%"}, "Young's modulus": {"bar": "missed, with an error in a change of 21% (23% among films), against a bar of 11% and 64% for predicting no change", "least_change_taken_as_resolved": "26%"}, "refractive index": {"bar": "missed, with an error in a change of 4.1% among films, against a bar of 3.5% and 19% for predicting no change", "least_change_taken_as_resolved": "7%"}, "dielectric constant κ": {"bar": "missed, with an error in a change of 37% (45% among films), against a bar of 15% and 90% for predicting no change", "least_change_taken_as_resolved": "57%"}, "Tauc gap": {"bar": "missed, with an error in a change of 23%, against a bar of 9% and 39% for predicting no change", "least_change_taken_as_resolved": "26%"}, "mean bond length": {"bar": "missed, with an error in a change of 2.7% among films, against a bar of 2% and 22% for predicting no change", "least_change_taken_as_resolved": "4%"}, "mean coordination number": {"bar": "missed, with an error in a change of 13% (15% among films), against a bar of 10% and 69% for predicting no change", "least_change_taken_as_resolved": "17%"}}}, "density_g_per_cm3": {"mean": 6.143, "standard_error": 0.11, "cells": 6}, "youngs_modulus_gpa": {"mean": 117.197, "standard_error": 11.083, "cells": 5}, "refractive_index": {"mean": 1.941, "standard_error": 0.025, "cells": 4}, "static_dielectric_constant": {"mean": 14.027, "standard_error": 0.808, "cells": 4}, "tauc_gap_ev": {"mean": 5.459, "standard_error": 0.103, "cells": 4}, "mean_coordination": {"mean": 5.615, "standard_error": 0.062, "cells": 6}, "mean_bond_length_angstrom": {"mean": 2.006, "standard_error": 0.005, "cells": 6}, "formation_energy_ev_per_atom": {"mean": -3.441, "standard_error": 0.006, "cells": 6}, "reuss_lower_bound_on_youngs_modulus_gpa": 101.059, "neighbours": {"Hf": {"O": {"number": 6.357, "median_distance_angstrom": 2.11}}, "O": {"Hf": {"number": 1.335, "median_distance_angstrom": 2.11}, "Si": {"number": 0.638, "median_distance_angstrom": 1.634}, "Zr": {"number": 0.835, "median_distance_angstrom": 2.125}}, "Si": {"O": {"number": 4.113, "median_distance_angstrom": 1.634}}, "Zr": {"O": {"number": 6.185, "median_distance_angstrom": 2.125}}}, "spectrum": {"note": "Near and below the gap it includes the defect states that so fast a quench leaves.", "photon_energy_ev": [4.5, 5.0, 5.5, 6.0, 6.5, 7.0, 7.5, 8.0, 8.5], "epsilon_2": [0.0, 0.0, 0.021, 0.345, 1.107, 2.331, 3.254, 3.819, 4.033]}, "notes_on_the_results": {"remarks": ["Cell 1 gave no elastic constants. They came out unstable, which this method's noise can cause.", "HSE06's highest filled and lowest empty levels at Γ, which may be a defect's, lie 5.72, 5.28, 5.31, 5.41 eV apart in the cells. It puts the six levels on each side of the gap 1.16 eV further apart, on average, than r²SCAN does.", "Tauc's line is fitted to the cells' mean r²SCAN spectrum of independent electrons, raised by that much, where α is 30,000 to 200,000 cm⁻¹. α first reaches 10,000 cm⁻¹ at 5.70 eV and 100,000 cm⁻¹ at 6.30 eV.", "The cells' own indices are 1.927, 1.943, 1.887, 2.005, and those cells' mean density is 6.143 g/cm³."]}, "run_times": ["melt and quench on the learned potential PET-MAD-S 1.6 (with VASP's single points, to correct its pressure), 6 runs (99 to 102 atoms): 5,897 to 6,237 s each on 4 vCPUs (AMD EPYC).", "r²SCAN+rVV10 relaxation in VASP, 6 runs (99 to 102 atoms): 212 to 452 s each on 16 vCPUs (AMD EPYC, Intel Xeon).", "r²SCAN response to a field in VASP, 4 runs (99 to 102 atoms): 641 to 1,849 s each on 16 vCPUs (AMD EPYC, Intel Xeon).", "r²SCAN+rVV10 force constants in VASP, 4 runs (99 to 102 atoms): 516 to 1,447 s each on 16 vCPUs (AMD EPYC, Intel Xeon).", "r²SCAN+rVV10 elastic constants in VASP, with no result: 1,196 s on 16 vCPUs (AMD EPYC).", "HSE06 levels in VASP, 4 runs (99 to 102 atoms): 124 to 268 s each on 16 vCPUs (AMD EPYC, Intel Xeon).", "r²SCAN optical spectrum in VASP, 4 runs (99 to 102 atoms): 461 to 676 s each on 16 vCPUs (AMD EPYC, Intel Xeon).", "r²SCAN+rVV10 elastic constants in VASP, 5 runs (99 to 102 atoms): 874 to 1,342 s each on 16 vCPUs (AMD EPYC, Intel Xeon)."]}